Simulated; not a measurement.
{"formula": "HfZr2C3", "space_group": "C2/m", "property": "orbital make-up of the electronic states", "method": {"name": "r²SCAN, with Löwdin's projections of the states", "program": "our DFT code", "known_error": "In our tests on 61 crystals, our DFT code and VASP agreed within 0.05 eV on a centre and 1 point on a share nine times in ten, but another choice of orbitals often changes a share by 10 to 60% of itself, and typically moves a centre by 0.1 eV, or by 0.3 for an early metal's d and 0.7 for a metal's p."}, "notes": ["Our DFT code projects the states on free atoms' orbitals, made orthogonal by Löwdin's method, and our own script averages over energy, so counts and shares are approximate.", "A shell's centre is the mean energy of the middle 80% of its filled states, over all its element's atoms, and its marks are the means around their 10% and 90% points. Its count includes its share of the bonds, so a formally empty shell has one too.", "Energies are from the Fermi level, and states are counted down to −17 eV. A shell may have gaps between its marks, so its centre is a mean and needn't be a level. Weight in a distant band can pull a mark far out, and the centre too.", "Densities of states are of both spins, and are converged to about 5%, except beside narrow peaks and in dips. Those at the Fermi level are averaged over about 0.1 eV, so beside a steep edge they take in its tail.", "The rest of the states lies in shells that aren't named, such as most elements' outer s, or in no orbital, as between the atoms. Most metals' empty p shells aren't projected on, so their neighbours' counts and shares take in part of that weight.", "These states are calculated without spin–orbit coupling, which would split Hf 5d."], "structure": {"cell": {"a": 5.742, "b": 9.943, "c": 5.743, "beta": 109.49}, "sites": [["Hf", "4g", 0, 0.3333, 0], ["Zr", "2a", 0, 0, 0], ["Zr", "2d", 0, 0.5, 0.5], ["Zr", "4h", 0, 0.1666, 0.5], ["C", "4i", 0.2528, 0, 0.7525], ["C", "8j", 0.2499, 0.3323, 0.7526]], "relaxed_in": "r²SCAN", "starting_structure": "a calculated one from the Alexandria database"}, "values": {"filled_shells": {"Hf 5d": {"electrons_per_atom": 2.7, "centre_eV": null, "lower_mark_eV": null, "upper_mark_eV": -1.5}, "Zr 4d": {"electrons_per_atom": 2.7, "centre_eV": null, "lower_mark_eV": null, "upper_mark_eV": -1.4}, "C 2p": {"electrons_per_atom": 3.3, "centre_eV": -2.65, "lower_mark_eV": -4.3, "upper_mark_eV": -1.2}}, "states_at_the_fermi_level_per_eV_per_atom": 0.13, "mean_states_per_eV_per_atom_in_ranges_from_the_fermi_level": {"−1.5 to 0 eV": 0.25, "−0.3 to 0 eV": 0.11, "0 to 0.3 eV": 0.13, "0 to 1.5 eV": 0.18}, "shares_at_the_fermi_level_percent": {"C 2p": 65, "Zr 4d": 22, "Hf 5d": 9, "the rest": 4}, "states_at_the_fermi_level_per_eV_per_atom_of_its_element": {"Hf 5d": 0.07, "Zr 4d": 0.083, "C 2p": 0.16}}, "ground_state": {"method": "r²SCAN", "program": "our DFT code", "energy_above_hull_meV_per_atom": 3, "magnetic_order": "none"}, "notes_on_the_results": {"notes": ["Part of Hf 5d lies far down, among the s bands, which pull its lower mark down to −10.1 eV, and can pull its centre too, which comes out at −3.57 eV, so neither is given as a value.", "Part of Zr 4d lies far down, among the s bands, which pull its lower mark down to −9.3 eV, and can pull its centre too, which comes out at −3.30 eV, so neither is given as a value.", "Within 1.5 eV of the Fermi level the density of states, per eV and atom and averaged over about 0.1 eV, is highest (0.49) at the lower end of that range. Within 1.5 eV of the Fermi level it is lowest (0.11) at −0.15 eV."]}, "run_times": {"this_property": ["Our DFT code, r²SCAN single point with density of states (12 atoms, 448 k-points, 2,352-point k-mesh for the density of states): 47 s on 16 vCPUs (AMD EPYC)."]}}